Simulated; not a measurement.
{"formula": "AgGaTe2", "space_group": "I-42d", "property": "point defect", "of": {"defect": "N on Te's site"}, "method": {"name": "r²SCAN+rVV10 supercell at one k-point, searched from several starting structures in PBEsol, corrected for its size, and set against HSE06's band edges, with the energies of the states that are stable or nearly so from a larger supercell of 96 atoms", "program": "VASP 6.6.1, with our DFT code for the band edges and the permittivity, and pydefect 0.10.1 for the correction", "known_error": "Twenty-four acceptors' levels were 0.26 eV from measured ones on average, and mostly too deep; formation energies were 0.5 eV off for Schottky and Frenkel pairs, nearly all in halides, and a like calculation of neutral oxygen vacancies was 0.8 eV off; those tests had no larger supercell, with which 21 acceptors' error fell from 0.22 to 0.16 eV."}, "notes": ["Charges from +1 to −1 were calculated, in a supercell of 48 atoms whose images lie 11.7 Å apart. There, at one mean-value k-point, away from Γ, VASP relaxed 16 defect structures with PBEsol, and then, with r²SCAN+rVV10, the best at each charge that the defect held. A relaxation stops, often at its first step in the second functional, once it is predicted to gain under 4 meV more in the first or 8 meV in the second, and that gain is counted. One that runs out of steps may have up to 50 meV left. The size correction (after Kumagai and Oba) uses a static permittivity of 11.9 to 12.3 by axis.", "N₂ is taken as no richer than at 1000 K and 1 bar, and all else is at 0 K.", "Only the nearest neighbours are listed, so longer bonds may be left out.", "The remaining notes are on the crystal's structure and ground state.", "r²SCAN+rVV10 puts Cu's and Ag's filled d levels too high, so such a compound's gap is typically 0.6 to 1.1 eV too narrow, and can close.", "With spin–orbit coupling a gap in r²SCAN+rVV10 is usually too narrow, so it needn't be nearer the real one than the gap without."], "caution": "Some of these results are doubtful; see the notes after them.", "structure": {"cell": {"a": 6.327, "c": 12.049}, "sites": [["Ag", "4a", 0, 0, 0], ["Ga", "4b", 0, 0, 0.5], ["Te", "8d", 0.2685, 0.25, 0.125]], "relaxed_in": "r²SCAN+rVV10", "starting_structure": "a measured one from the Crystallography Open Database"}, "values": {"host_band_gap_eV": 1.24, "stable_charges": [0, -1], "transition_levels": [{"charges": "0/-1", "above_valence_band_eV": 0.03, "below_conduction_band_eV": 1.21, "kind": "shallow acceptor"}], "formation_energy_with_fermi_level_at_valence_band_top_eV": {"0": 2.91, "-1": 2.94}, "formation_energy_with_fermi_level_in_mid_gap_eV": 2.32, "growth_for_these_energies": {"favours_the_defect": "most", "chemical_potentials_from_elements_at_0_K_eV": {"N": -1.03, "Te": -0.37}, "in_equilibrium_with": ["elemental Ag", "N₂ gas at 1000 K and 1 bar", "solid GaTe from the Materials Project"]}}, "ground_state": {"method": "r²SCAN+rVV10", "program": "our DFT code", "energy_above_hull_meV_per_atom": 0, "magnetic_order": "none"}, "notes_on_the_results": {"notes": ["Aligned by the mean electrostatic potential, HSE06's valence-band top lies 0.27 eV below r²SCAN+rVV10's, and its conduction-band bottom 0.22 eV above r²SCAN+rVV10's, whose gap is 0.76 eV with the supercell's settings. These values leave out spin–orbit coupling, which narrows the ground state's gap by 0.18 eV. Unless it is said below, a deep level stays put while those edges move, so its depth changes by that edge's shift.", "With r²SCAN+rVV10, VASP also relaxed the states that are stable or nearly so in a larger supercell, of 96 atoms whose images lie 14.7 Å apart, and corrected them likewise. That changed their energies by −0.07 eV at −1. The results include those changes, while the structures and any other state's energy are the first cell's. Counting from the valence-band top, the first cell alone gave (0/−1) shallow, about 0.033 eV from the valence-band top by a hydrogen-like model.", "The level (0/−1) is shallow: no deeper state of its hole was found by a search that began in PBEsol, and a hydrogen-like model with a calculated band mass of 0.35 free-electron masses binds it by roughly 0.033 eV.", "At a charge of −1, it has 2 Ga at 1.91 Å and 2 Ag at 2.26 Å, where Te had 2 Ga at 2.63 Å and 2 Ag at 2.77 Å, and lies 0.3 Å off the site, and 2 Ag atoms have moved 0.7 Å towards the defect's site.", "At a charge of +1 at least one starting structure didn't settle, or rearranged the whole cell, and is left out.", "With the Fermi level at the valence-band top, the formation energy is 4.18 eV at a charge of +1. By these runs that charge is never stable, and in a larger cell the defect may not keep it.", "The remaining notes are on the crystal's structure and ground state.", "Learned potentials relaxed some other structures of this formula and put them higher, and DFT didn't calculate them, so one may still be lower."]}, "run_times": {"this_property": ["Our DFT code, r²SCAN single point, 2 runs (8 atoms): 6 s (36 k-points) and 11 s (147 k-points) on 4 vCPUs (AMD EPYC).", "Our DFT code, r²SCAN single point with band energies, 3 runs (8 atoms): from 11 s (5×5×5 k-mesh, bands at 3 k-points) to 21 s (5×5×5 k-mesh, bands at 61 k-points) on 4 vCPUs, summing to 43 s.", "Our DFT code, HSE06 single point with band energies (8 atoms, 75 k-points, bands at 1 k-point): 46 s on 16 vCPUs (Intel Xeon 6975P-C).", "Our DFT code, HSE06 single point (8 atoms, 75 k-points): 53 s on 16 vCPUs (Intel Xeon).", "Our DFT code, r²SCAN DFPT Γ-point phonons, permittivity and Born charges with their ground state (8 atoms, 147 k-points, further k-points of its own for the field's response): 2.3 min on 16 vCPUs (AMD EPYC).", "pydefect, finite-size charge corrections, 15 runs: 2 to 3 s each on 4 vCPUs, summing to 33 s.", "Its runs, timed or not, include those on the perfect crystal, and any on an element, but not those behind its hull of competing phases."]}}